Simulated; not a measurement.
{"formula": "Li2CaCeF8", "space_group": "I-4", "property": "refractive index and optical absorption", "method": {"name": "r²SCAN by independent particles, moved to HSE06's gap, without excitons, local fields, phonons or spin–orbit coupling", "program": "dft", "known_error": "In our tests on 54 crystals with direct gaps over 1.2 eV, it missed the refractive index measured below the gap by 3% on average, while Abbe numbers were about a quarter too high, and absorption near the edge was often only half the measured."}, "notes": ["r²SCAN misplaces the f levels of Ce, so the transitions from or to them are unreliable.", "The onsets share the error of HSE06's gap. In our three tests on gaps that end in an empty f level, HSE06 without spin–orbit coupling lay 0 to 1.1 eV above the measured optical gap.", "The remaining notes are on the crystal's structure and ground state.", "The gap of a halide in r²SCAN is typically 25 to 35% too narrow, by our tests."], "caution": "Some of these results are doubtful; see the notes after them.", "structure": {"cell": {"a": 5.196, "c": 10.917}, "sites": [["Li", "2a", 0, 0, 0], ["Li", "2c", 0, 0.5, 0.25], ["Ca", "2b", 0, 0, 0.5], ["Ce", "2d", 0, 0.5, 0.75], ["F", "8g", 0.1586, 0.2746, 0.9141], ["F", "8g", 0.1686, 0.7768, 0.3285]], "relaxed_in": "r²SCAN", "starting_structure": "a calculated one, made by putting other elements into a structure from the Materials Project or the Crystallography Open Database and relaxing it with the learned potential PET-OMat"}, "values": {"refractive_index_at_long_wavelengths": 1.56, "electronic_permittivity": 2.45, "refractive_index_at_589_nm": 1.59, "refractive_index_at_589_nm_by_polarisation": {"across c": 1.58, "along c": 1.61}, "birefringence_at_long_wavelengths": 0.032, "birefringence_at_589_nm": 0.037, "abbe_number": 32, "onset_of_direct_absorption_at_1_per_μm_eV": 4.84, "onset_above_band_gap_eV": 0.02, "onset_of_direct_absorption_at_10_per_μm_eV": 4.89, "direct_absorption_at_589_nm_per_μm": 0, "efficiency_of_an_ideal_solar_cell_0.5_μm_thick_by_direct_absorption_percent": 0.0}, "ground_state": {"method": "r²SCAN", "program": "dft", "energy_above_hull_meV_per_atom": 0, "magnetic_order": "none"}, "notes_on_the_results": {"notes": ["Every transition is moved up by 1.76 eV, which makes the least direct gap 4.82 eV, as in HSE06. That is also its band gap, to within 0.02 eV.", "The transition across r²SCAN's least direct gap, at Γ, is forbidden or nearly so: its Kane energy 2|p|²/m is under 0.01 eV. No transition at that point up to 3.0 eV higher has a mean Kane energy of 1 eV. But absorption is strong just above that gap, so the transition across the least direct gap doesn't describe the edge.", "The polarisations' onsets lie close together: their spread, from where one reaches 1 per μm to where all do, is 0.03 eV.", "Up to 12 eV, the mean ε₂, smoothed by 0.1 eV, has peaks of 2.5 at 5.2 eV, 0.92 at 6.7 eV and 0.98 at 7.3 eV.", "Spin–orbit coupling, which is left out, narrows the least direct gap by 0.16 eV, and may move the onsets by as much."]}, "run_times": {"this_property": ["HSE06 single point with band energies (12 atoms, 32 k-points, bands at 3 k-points): 42 s on 16 vCPUs (Intel Xeon).", "r²SCAN single point with independent-particle optics (12 atoms, 128 k-points, 93 bands, k·p interpolation between the k-points): 39 s on 4 vCPUs (Intel Xeon).", "r²SCAN single point with independent-particle optics (12 atoms, 128 k-points, 1 k-point for the optics, 36 empty bands): 21 s on 4 vCPUs (Intel Xeon).", "Together these used 15 vCPU-minutes."]}}